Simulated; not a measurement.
{"formula": "CoNi2Sn4", "space_group": "R-3m", "property": "orbital make-up of the electronic states", "method": {"name": "r²SCAN, with Löwdin's projections of the states", "program": "our DFT code", "known_error": "In our tests on 61 crystals, our DFT code and VASP agreed within 0.05 eV on a centre and 1 point on a share nine times in ten, but another choice of orbitals often changes a share by 10 to 60% of itself, and typically moves a centre by 0.1 eV, or by 0.3 for an early metal's d and 0.7 for a metal's p."}, "notes": ["Our DFT code projects the states on free atoms' orbitals, made orthogonal by Löwdin's method, and our own script averages over energy, so counts and shares are approximate.", "A shell's centre is the mean energy of the middle 80% of its filled states, over all its element's atoms, and its marks are the means around their 10% and 90% points. Its count includes its share of the bonds, so a formally empty shell has one too.", "Energies are from the Fermi level, and states are counted down to −12 eV, or −17 for Sn 5s and Sn 5p. A shell may have gaps between its marks, so its centre is a mean and needn't be a level. Weight in a distant band can pull a mark far out, and the centre too.", "Densities of states are of both spins, and are converged to about 5%, except beside narrow peaks and in dips. Those at the Fermi level are averaged over about 0.1 eV, so beside a steep edge they take in its tail.", "The rest of the states lies in shells that aren't named, such as most elements' outer s, or in no orbital, as between the atoms. Most metals' empty p shells aren't projected on, so their neighbours' counts and shares take in part of that weight.", "These states are calculated without spin–orbit coupling, which would split Sn 5p.", "The remaining notes are on the crystal's structure and ground state.", "r²SCAN puts the magnetic metals Cr, Fe and Co too low in energy beside many of their compounds, so one that has been made can seem unstable, most of all where that element is among its competing phases. r²SCAN puts grey tin, the reference for Sn, about 0.1 eV per atom too far below white tin, the metal (against the real difference in Mehl et al., arXiv:2010.07168). So a metal's formation energy can be about 0.1 eV too high for each Sn atom, as our fit to measured intermetallics also finds, with a wide scatter. That changes its energy above the hull only where elemental Sn is a competing phase.", "r²SCAN can give a metal moments that are too large, or that the real one lacks, and can choose the wrong order."], "values": {"filled_shells": {"Co 3d": {"electrons_per_atom": 7.9, "centre_eV": -2.04, "lower_mark_eV": -3.7, "upper_mark_eV": -0.6}, "Ni 3d": {"electrons_per_atom": 8.9, "centre_eV": -2.22, "lower_mark_eV": -3.5, "upper_mark_eV": -1.2}, "Sn 5s": {"electrons_per_atom": 1.5, "centre_eV": -7.55, "lower_mark_eV": -10.4, "upper_mark_eV": -2.8}, "Sn 5p": {"electrons_per_atom": 2.7, "centre_eV": -3.61, "lower_mark_eV": -8.1, "upper_mark_eV": -0.9}}, "states_at_the_fermi_level_per_eV_per_atom": 0.42, "mean_states_per_eV_per_atom_in_ranges_from_the_fermi_level": {"−1.5 to 0 eV": 0.78, "−0.3 to 0 eV": 0.35, "0 to 0.3 eV": 0.49, "0 to 1.5 eV": 0.45}, "shares_at_the_fermi_level_percent": {"Co 3d": 32, "Sn 5p": 29, "Ni 3d": 27, "Sn 5s": 7, "the rest": 5}, "states_at_the_fermi_level_per_eV_per_atom_of_its_element": {"Co 3d": 0.95, "Ni 3d": 0.39, "Sn 5s": 0.05, "Sn 5p": 0.21}}, "structure": {"cell": {"a": 4.146, "c": 25.939}, "sites": [["Co", "3a", 0, 0, 0], ["Ni", "6c", 0, 0, 0.0942], ["Sn", "6c", 0, 0, 0.2017], ["Sn", "6c", 0, 0, 0.3797]], "relaxed_in": "r²SCAN", "starting_structure": "a calculated one from the Alexandria database"}, "ground_state": {"method": "r²SCAN", "program": "our DFT code", "energy_above_hull_meV_per_atom": 58, "magnetic_order": "antiferromagnetic"}, "notes_on_the_results": {"notes": ["Within 1.5 eV of the Fermi level the density of states, per eV and atom and averaged over about 0.1 eV, is highest (1.16) at the lower end of that range. Within 1.5 eV of the Fermi level it is lowest (0.33) at −0.20 eV.", "The remaining notes are on the crystal's structure and ground state.", "Another structure of this formula, one from Alexandria in space group C2/m, lies 12 meV per atom below the crystal."]}, "run_times": {"this_property": ["Our DFT code, r²SCAN single point with density of states (14 atoms, 405 k-points, 2,560-point k-mesh for the density of states, spin-polarised): 2.5 min on 16 vCPUs (AMD EPYC)."]}}